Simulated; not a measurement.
{"formula": "C6H4KN3O3S", "space_group": "P2_12_12_1", "property": "point defect", "of": {"defect": "H vacancy", "site_is_one_of": [["H", "4a", 0.0034, 0.1627, 0.5249], ["H", "4a", 0.0805, 0.0687, 0.4028], ["H", "4a", 0.1933, 0.5668, 0.4105], ["H", "4a", 0.2691, 0.6577, 0.5326]]}, "method": {"name": "r²SCAN+rVV10 supercell at one k-point, searched from several starting structures in PBEsol, corrected for its size, and set against HSE06's band edges", "program": "VASP 6.6.1, with our DFT code for the band edges and the permittivity, and pydefect 0.10.1 for the correction"}, "notes": ["The remaining notes are on the crystal's structure and ground state.", "The gap in r²SCAN+rVV10 is typically 20 to 30% too narrow, by our tests."], "caution": "Some of these results are doubtful; see the notes after them.", "structure": {"cell": {"a": 5.38, "b": 7.858, "c": 19.03}, "sites": [["K", "4a", 0.0093, 0.1745, 0.2321], ["C", "4a", 0.0596, 0.5358, 0.4512], ["C", "4a", 0.0687, 0.0471, 0.9275], ["C", "4a", 0.1023, 0.5866, 0.52], ["C", "4a", 0.1565, 0.9455, 0.0648], ["C", "4a", 0.171, 0.0924, 0.5124], ["C", "4a", 0.2146, 0.0412, 0.4437], ["O", "4a", 0.0187, 0.795, 0.6597], ["O", "4a", 0.2173, 0.053, 0.7981], ["O", "4a", 0.2291, 0.5256, 0.6791], ["N", "4a", 0.0953, 0.6789, 0.8274], ["N", "4a", 0.094, 0.1436, 0.6518], ["N", "4a", 0.1913, 0.8947, 0.1357], ["H", "4a", 0.0034, 0.1627, 0.5249], ["H", "4a", 0.0805, 0.0687, 0.4028], ["H", "4a", 0.1933, 0.5668, 0.4105], ["H", "4a", 0.2691, 0.6577, 0.5326], ["S", "4a", 0.0047, 0.1092, 0.8397]], "relaxed_in": "r²SCAN+rVV10", "starting_structure": "a measured one from the Crystallography Open Database"}, "values": {"stable_charges": null, "transition_levels": null, "formation_energy_with_fermi_level_at_valence_band_top_eV": null, "formation_energy_with_fermi_level_in_mid_gap_eV": null}, "ground_state": {"method": "r²SCAN+rVV10", "program": "our DFT code", "energy_above_hull_meV_per_atom": 306, "magnetic_order": "none"}, "notes_on_the_results": {"notes": ["Charges from +3 to −1 were calculated, in a supercell of 144 atoms whose images lie 9.5 Å apart. There, at one mean-value k-point, away from Γ, VASP relaxed nine defect structures with PBEsol, and then, with r²SCAN+rVV10, the best at each charge that the defect held. A relaxation stops, often at its first step in the second functional, once it is predicted to gain under 4 meV more in the first or 8 meV in the second, and that gain is counted. One that runs out of steps may have up to 50 meV left. The size correction (after Kumagai and Oba) uses a static permittivity of 3.7 to 5.2 by axis. Of the four sites that H has, only three were calculated.", "The band edges are HSE06's, by our DFT code, 4.4 eV apart. Aligned by the mean electrostatic potential, HSE06's valence-band top lies 0.38 eV below r²SCAN+rVV10's, and its conduction-band bottom 0.47 eV above r²SCAN+rVV10's, whose gap is 3.57 eV with the supercell's settings. Unless it is said below, a deep level stays put while those edges move, so its depth changes by that edge's shift.", "The defect's levels aren't settled, since at a charge of +3, +2 and −1 a run didn't finish or didn't settle.", "The study goes on without counting those runs of the defect, so none of the numbers below is settled. That leaves no calculated state at a charge of +3, +2 and −1, though one there may be stable. It may lie far lower, so any formation energy below may be far too high, and any charge beyond those that were calculated is a guess. The states that are counted give no level in the gap.", "At a charge of 0, with one unpaired electron and 70% of the atoms' spin on one C, its nearest C (at first 1.08 Å away) moves about 0.05 Å outwards.", "Formation energy, not settled: 2.07 eV with the Fermi level in mid-gap (2.07 eV at the valence-band top and 2.07 eV at the conduction-band bottom), with a chemical potential, counted from the element at 0 K, of −0.58 eV for H, in equilibrium with elemental C and solid C₃H₆N₆. By these energies the crystal can't form from H₂, N₂ and O₂ at 1000 K and 1 bar (−0.71 eV for H, −1.03 eV for N and −1.10 eV for O), so, of the growths that its competing phases allow, the one that needs the least of those gases is taken, whether or not it is the best. These energies put the crystal 303 meV per atom above its competing phases of other formulas, so it is taken as level with them, which narrows the chemical potentials' range or fixes them.", "At a charge of +3, +2 and −1 at least one starting structure didn't settle, or rearranged the whole cell, and is left out. It didn't settle on every site, so a lower one may have been missed."], "on_the_method": {"known_error": "This sort of defect wasn't checked systematically, but donors' levels deeper than 0.1 eV were 0.4 eV from measured ones on average, and anion vacancies' 0.6 eV; formation energies were 0.5 eV off for Schottky and Frenkel pairs, nearly all in halides, and a like calculation of neutral oxygen vacancies was 0.8 eV off."}}, "run_times": {"this_property": ["Our DFT code, r²SCAN single point, 2 runs (72 atoms): 16 s (12 k-points) and 21 s (48 k-points) on 16 vCPUs (AMD EPYC).", "Our DFT code, r²SCAN single point with band energies, 4 runs (72 atoms): from 18 s (12 k-points, bands at 10 k-points) to 34 s (12 k-points, bands at 36 k-points) on 16 vCPUs (AMD EPYC), summing to 1.7 min.", "Our DFT code, HSE06 single point (72 atoms, 8 k-points): 2.2 min on 32 vCPUs (AMD EPYC).", "Our DFT code, r²SCAN DFPT Γ-point phonons, permittivity and Born charges with their ground state (72 atoms, 12 k-points, further k-points of its own for the field's response): 4.6 min on 16 vCPUs (AMD EPYC).", "pydefect, finite-size charge corrections, 2 runs: 2 to 4 s each on 4 vCPUs (AMD EPYC).", "Its runs, timed or not, include those on the perfect crystal, and any on an element, but not those behind its hull of competing phases."]}}